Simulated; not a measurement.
{"formula": "AgIn4Sn", "space_group": "Fddd", "property": "Mössbauer parameters", "of": {"nucleus": "119Sn"}, "method": {"name": "r²SCAN", "program": "dft", "known_error": "In our tests its isomer shifts missed 27 measured ones by 0.12 mm/s on average, and its splittings were typically a quarter off, and too large for tin(II)."}, "notes": ["The parameters are for atoms at rest. Velocities are for the γ ray of 23.87 keV. The splitting has the sign of eQVzz, for the excited level's tabulated quadrupole moment Q of −132 mb (Stone, IAEA, INDC(NDS)-0833, 2021).", "The isomer shift is against CaSnO₃ or SnO₂, from the density at the nucleus by a straight line that is fitted to the measured shifts of 27 sites. How well it ranks similar crystals hasn't been tested.", "Spin–orbit coupling is left out, which can move the gradients at and beside In and Sn. In our tests it moved some heavy elements' by next to nothing, and Bi's in Bi₂Se₃ by over half.", "The remaining notes are on the crystal's structure and ground state.", "The crystal's relaxation began in space group C2/c with 12 atoms in the primitive cell, and ended within 0.03 Å of the higher symmetry of space group Fddd.", "r²SCAN puts grey tin, the reference for Sn, about 0.1 eV per atom too far below white tin, the metal (against the real difference in Mehl et al., arXiv:2010.07168). So a metal's formation energy can be about 0.1 eV too high for each Sn atom, as our fit to measured intermetallics also finds, with a wide scatter. That changes its energy above the hull only where elemental Sn is a competing phase."], "values": {"sites": {"Sn": {"isomer_shift_mm_per_s": 2.69, "quadrupole_splitting_mm_per_s": 0.38, "Vzz_1e21_V_per_m2": -4.38, "asymmetry": 0.49, "Vzz_axis": "along a (towards a neighbouring Ag)"}}}, "structure": {"origin_choice": 2, "cell": {"a": 6.177, "b": 11.186, "c": 17.343}, "sites": [["Ag", "8a", 0.125, 0.125, 0.125], ["In", "32h", 0.1247, 0.3633, 0.0349], ["Sn", "8b", 0.125, 0.125, 0.625]], "relaxed_in": "r²SCAN", "starting_structure": "a calculated one from the Alexandria database"}, "ground_state": {"method": "r²SCAN", "program": "dft", "energy_above_hull_meV_per_atom": 92, "magnetic_order": "none"}, "notes_on_the_results": {"notes": ["At Sn, a coarser mesh of k-points changes the quadrupole splitting by 0.05 mm/s.", "By Löwdin's projections, Sn's valence shell holds 1.56 s and 2.43 p electrons, of which the p orbital along the axis of Vzz holds 0.92 electrons, and the two across it 0.76 each on average. These counts move charge from anions to cations, so they compare only between sites with like neighbours, and to about 0.03 electron. In our tests an imbalance of under 0.2 electron followed the gradient poorly. In a few test crystals an s electron was worth about +3.6 mm/s of shift, and a p electron −0.4."]}, "run_times": {"this_property": ["r²SCAN single point with electric field gradients, 2 runs (12 atoms): 16 s (324 k-points) and 24 s (675 k-points) on 16 vCPUs (AMD EPYC).", "r²SCAN single point (12 atoms, 324 k-points): 25 s on 16 vCPUs (AMD EPYC).", "Together these used 17 vCPU-minutes."]}}